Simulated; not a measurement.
{"formula": "ScMn3Si2", "space_group": "P6/mmm", "property": "altermagnetism and spin splitting", "method": {"name": "r²SCAN", "program": "dft", "known_error": "Its classing of a given order agreed with a second analysis for all 137 antiferromagnets in our tests, so it is as sure as the calculated order and structure."}, "notes": ["The remaining notes are on the crystal's structure and ground state.", "r²SCAN can give a metal moments that are too large, or that the real one lacks, and can choose the wrong order."], "caution": "The crystal's structure or ground state is in some doubt; see the notes after the results.", "values": {"is_altermagnet": false, "largest_spin_moment_within_a_sphere_μB": 2.92}, "structure": {"cell": {"a": 5.167, "c": 3.818}, "sites": [["Sc", "1a", 0, 0, 0], ["Mn", "3g", 0.5, 0, 0.5], ["Si", "2c", "1/3", "2/3", 0]], "relaxed_in": "r²SCAN", "starting_structure": "a calculated one from the Alexandria database"}, "ground_state": {"method": "r²SCAN", "program": "dft", "energy_above_hull_meV_per_atom": 89, "magnetic_order": "antiferromagnetic"}, "notes_on_the_results": {"notes": ["In the calculated order, spins are opposed in 2/3 of the Mn–Mn pairs at 2.58 Å. The real crystal's pattern can be another.", "It isn't an altermagnet, since a translation takes one spin's atoms to the other's, which makes the two spins' bands the same at every k-point. None of the orders that were searched is one.", "The remaining notes are on the crystal's structure and ground state.", "A non-collinear magnetic order, of which none was calculated, is likely to be lower.", "In its magnetic order, a distortion strains the crystal by up to 0.8% and shifts atoms by up to 0.08 Å, which is averaged out in the structure that is given."]}}